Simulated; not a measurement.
{"formula": "Ti3Al", "space_group": "P6_3/mmc", "property": "electron–phonon coupling and superconductivity", "method": {"name": "Harmonic phonons and their coupling to the electrons by linear response in r²SCAN, without spin–orbit coupling, and then the isotropic Eliashberg equations, with an assumed μ* of 0.13, the conventional value (arXiv:cond-mat/9604124), which we take at the phonons' root mean square energy", "program": "our DFT code", "known_error": "In our tests on 39 superconductors it gave 0.3 to 5.5 times the measured transition temperature, and typically 1.3 times, on 20 its λ was typically 1.5 times the value inferred from experiment, and a few metals that hardly superconduct, or don't, got transitions of up to 12 K."}, "notes": ["The mesh of phonons stands for a supercell 11 Å wide. The electrons' smearing of 0.4 eV, with which the phonons were calculated, can hide a weak charge-density wave.", "A transition temperature of zero means that none was found down to 0.1 K."], "caution": "Some of these results are doubtful; see the notes after them.", "structure": {"cell": {"a": 5.747, "c": 4.631}, "sites": [["Ti", "6h", 0.8298, 0.6596, 0.25], ["Al", "2c", "1/3", "2/3", 0.25]], "relaxed_in": "r²SCAN", "starting_structure": "a calculated one from the Materials Project"}, "values": {"electron_phonon_coupling_lambda": 0.22, "lambda_by_the_element_that_moves": {"Ti": 0.19, "Al": 0.03}, "three_lowest_branches_share_of_lambda_percent": 21, "most_strongly_coupled_share_of_the_zone_that_gives_half_of_lambda_percent": 15, "superconducting_temperature_K": 0.0, "superconducting_temperature_at_other_mu_star_K": {"0.10": 0, "0.16": 0}, "superconducting_temperature_anisotropic_K": 0.0, "sommerfeld_coefficient_with_phonon_enhancement_mJ_per_K2_per_mol_of_formula_units": 5.6, "states_of_both_spins_at_fermi_level_per_eV_per_atom": 0.48, "plasma_energy_eV": 2.2, "root_mean_square_fermi_speed_1e6_m_per_s": 0.26, "coupling_weighted_logarithmic_mean_phonon_energy_meV": 23, "coupling_weighted_root_mean_square_phonon_energy_meV": 26, "lambda_times_mean_square_phonon_energy_meV2": 140, "phonon_energy_below_which_half_of_lambda_lies_meV": 24, "highest_phonon_energy_meV": 41}, "ground_state": {"method": "r²SCAN", "program": "our DFT code", "energy_above_hull_meV_per_atom": 0, "magnetic_order": "none"}, "notes_on_the_results": {"notes": ["The density of states is averaged over much less than 0.1 eV, and a mean over that range differs from it.", "With an eighth of the points on the mesh for the Fermi surface, λ comes out 4% lower. The full mesh's density of states is within 3% of the converged one. The phonons' own mesh wasn't refined. The phonons were calculated directly at only some of the wavevectors that would double the primitive cell, so an instability there could be missed. They are only interpolated at q = (0, 0, 0.5) and q = (0.5, 0, 0.5) in the reciprocal axes of the cell that is given.", "The remaining notes are on the crystal's structure and ground state.", "Only estimates put some other structures of this formula higher, so one may still be lower. They rest partly on a stored DFT result in VASP's r²SCAN, shifted by a fit to the scale of our DFT code's r²SCAN, and partly on a structure that a learned potential relaxed, and DFT didn't."]}, "run_times": {"this_property": ["Our DFT code, r²SCAN single point, 2 runs (8 atoms): 5 s (80 k-points) and 7 s (891 k-points) on 4 vCPUs (AMD EPYC).", "Our DFT code, r²SCAN relaxation (8 atoms, 392 k-points, 2 steps): 5 s on 4 vCPUs (AMD EPYC).", "Our DFT code, r²SCAN DFPT electron–phonon coupling with its ground state, Boltzmann resistivity and Eliashberg equations (8 atoms, 324 k-points, 12-point q-mesh, 6,144-point fine k- and q-mesh): 15 min on 60 vCPUs (AMD EPYC).", "Together these used 15 vCPU-hours."]}}